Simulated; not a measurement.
{"material": "amorphous Ge₃₄Sb₁₉Te₄₇", "nominal_atomic_percent": {"Ge": 34.0, "Sb": 19.0, "Te": 47.0}, "how_its_cells_were_made": "A learned potential (a NEP) cooled 6 melts of about 100 atoms (starting temperature 1200 K) at 0.7 K/ps, under 0.3 GPa, and another, PET-MAD, annealed them. VASP, in r²SCAN+rVV10 without spin, then relaxed each glass's atoms and volume at 0 K. The melts were cooled under a load, which was chosen to bring six trial glasses near their measured densities. So fast a quench leaves more disorder than a real glass has, and the composition may really crystallise or unmix.", "cell": "Number 3 of 6. One cell's values scatter about the glass's.", "atoms_in_the_cell": {"Ge": 33, "Sb": 18, "Te": 46}, "structure": {"method": "A learned potential's quench, last relaxed in r²SCAN+rVV10 by our DFT code.", "cubic_cell_side_angstrom": 14.694, "positions_angstrom": {"Ge": [[5.69, 5.15, 11.8], [5.28, 5.06, 1.79], [10.03, 1.95, 0.45], [0.35, 12.94, 12.56], [6.51, 7.94, 3.39], [0.06, 3.63, 6.39], [5.15, 2.03, 8.32], [4.96, 12.16, 14.09], [14.47, 9.65, 5.36], [8.18, 10.28, 9.38], [8.9, 3.83, 10.23], [12.9, 11.32, 4.27], [5.76, 10.47, 8.98], [8.18, 8.29, 10.96], [2.19, 1.18, 14.03], [10.96, 14.53, 1.37], [8.49, 2.51, 6.19], [2.6, 0.06, 10.1], [11.01, 14.65, 5.4], [12.57, 2.98, 3.35], [10.72, 3.36, 6.82], [8.8, 11.1, 5.5], [6.85, 4.13, 5.29], [5.65, 8.03, 14.43], [12.26, 0.5, 3.34], [3.28, 8.92, 5.24], [4.72, 3.07, 10.6], [2.21, 11.6, 7.77], [6.73, 9.22, 12.62], [0.01, 7.29, 4.29], [12.17, 2.11, 13.6], [3.12, 4.52, 4.92], [12.54, 4.17, 5.45]], "Sb": [[13.47, 7.72, 9.09], [0.57, 2.45, 8.79], [0.17, 9.54, 13.23], [2.57, 0.58, 6.47], [13.14, 13.31, 0.32], [7.35, 1.62, 14.55], [10.25, 6.89, 11.88], [13.26, 4.33, 9.84], [0.77, 7.56, 11.19], [3.83, 6.6, 13.07], [11.44, 10.57, 2.13], [7.14, 13.05, 11.43], [12.07, 10.35, 13.1], [3.91, 0.45, 2.03], [12.52, 6.23, 1.35], [5.87, 8.32, 7.32], [0.28, 4.83, 12.15], [7.42, 6.48, 1.01]], "Te": [[4.0, 6.73, 3.41], [9.63, 9.16, 3.74], [0.05, 8.11, 0.97], [7.88, 4.79, 13.27], [10.05, 5.32, 8.33], [12.37, 4.84, 13.58], [11.33, 2.53, 10.86], [8.76, 0.43, 12.43], [10.32, 8.02, 14.44], [0.41, 13.71, 7.19], [2.46, 4.38, 9.87], [7.98, 11.32, 13.56], [8.11, 6.32, 4.9], [6.35, 13.83, 1.26], [4.62, 9.97, 11.32], [6.73, 6.44, 9.71], [12.19, 6.69, 5.08], [11.35, 12.18, 6.24], [4.97, 4.53, 7.08], [14.58, 4.25, 2.19], [11.74, 1.09, 7.67], [7.85, 1.77, 8.64], [4.51, 0.86, 12.0], [10.24, 3.74, 2.42], [2.02, 12.14, 10.62], [2.44, 13.28, 0.41], [4.42, 9.99, 0.99], [3.49, 4.34, 0.03], [4.22, 13.92, 4.55], [11.52, 9.24, 10.53], [5.75, 10.07, 4.99], [8.47, 0.33, 4.82], [14.24, 13.43, 3.32], [1.15, 2.09, 4.52], [1.27, 5.98, 6.42], [14.18, 10.22, 7.97], [4.93, 12.74, 8.03], [14.3, 1.27, 0.72], [9.32, 12.58, 9.67], [1.89, 11.09, 4.73], [0.58, 0.88, 11.87], [5.98, 2.91, 3.11], [3.05, 8.62, 7.92], [9.51, 12.58, 2.33], [9.12, 9.09, 7.3], [12.37, 13.05, 12.0]]}}, "density": {"method": "The volume that VASP's r²SCAN+rVV10 gave after the learned potential's quench.", "known_error": "It was about 4% under the measured density in 32 chalcogenide glasses and films.", "g_per_cm3": 5.47}, "thermal_conductivity": {"method": "Calculated by the harmonic theory of Allen and Feldman, in r²SCAN+rVV10 without spin, by our plane-wave PAW DFT code. That relaxed the cell's atoms again at its volume, to 0.003 eV/Å, and found its force constants by perturbation theory, at 300 eV and Γ. They were interpolated to 4×4×4 wavevectors, with the long-ranged forces of the Born charges. A mode's diffusivity sums its couplings to the others by the heat flux, and we gave that sum's delta function a Gaussian's standard deviation of 0.31 meV, which is four spacings of the lower half of the modes. The modes have Bose–Einstein statistics, and the structure is frozen at every temperature. Anharmonicity, the long free paths of sound waves, any electrons' heat and a film's interfaces are left out.", "known_error": "It usually reads low, and it failed its check on changes. For about 35 chalcogenide glasses and films at room temperature, it gave a median of about 0.75 of the measured value, and 0.6 to 1.15 for eight in ten. Most bulk selenides read about 0.7, as did Ge₂Sb₂Te₅, the best-measured film, while one laboratory's films and two Te-rich glasses mostly read high. It followed the changes among bulk Ge–Ga–Se glasses, but among like tellurides it did worse than assuming none. Other temperatures are unchecked, and many such glasses soften or crystallise below 600 K.", "at_300_k_w_per_m_k": 0.142, "along_x_y_and_z_at_300_k_w_per_m_k": [0.131, 0.149, 0.148], "by_temperature_w_per_m_k": {"100 K": 0.134, "150 K": 0.139, "200 K": 0.141, "250 K": 0.142, "300 K": 0.142, "400 K": 0.143, "500 K": 0.143, "600 K": 0.143}}, "dielectric_response": {"method": "Perturbation theory in r²SCAN+rVV10 by our DFT code, on one shifted k-point, with the ions' part from the harmonic modes at Γ. One soft mode can dominate that part in a cell.", "known_error": "These weren't checked against measurements, and defect levels in a quenched cell's gap can inflate them. In 99 chalcogenide cells the electronic constant was a median 6% above that of a method in VASP, and the static one 9%. In this cell, the program warned that the k-points may be too few for this response.", "electronic_dielectric_constant": 20.9, "static_dielectric_constant": 36.6, "mean_born_charges_e": {"Ge": 1.56, "Sb": 1.9, "Te": -1.86}}, "run_times": ["r²SCAN+rVV10 relaxation, perturbation theory with a field and Allen–Feldman sums in our DFT code (97 atoms): 1,034 s on 16 vCPUs (AMD EPYC)."]}